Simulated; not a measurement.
{"formula": "TiTaMn4", "space_group": "F-43m", "property": "orbital make-up of the electronic states", "method": {"name": "r²SCAN, with Löwdin's projections of the states", "program": "our DFT code", "known_error": "In our tests on 61 crystals, our DFT code and VASP agreed within 0.05 eV on a centre and 1 point on a share nine times in ten, but another choice of orbitals often changes a share by 10 to 60% of itself, and typically moves a centre by 0.1 eV, or by 0.3 for an early metal's d and 0.7 for a metal's p."}, "notes": ["Our DFT code projects the states on free atoms' orbitals, made orthogonal by Löwdin's method, and our own script averages over energy, so counts and shares are approximate.", "A shell's centre is the mean energy of the middle 80% of its filled states, over all its element's atoms, and its marks are the means around their 10% and 90% points. Its count includes its share of the bonds, so a formally empty shell has one too.", "Energies are from the Fermi level, and states are counted down to −12 eV, or −17 for Ti 3d and Ta 5d. A shell may have gaps between its marks, so its centre is a mean and needn't be a level. Weight in a distant band can pull a mark far out, and the centre too.", "Densities of states are of both spins, and are converged to about 5%, except beside narrow peaks and in dips. Those at the Fermi level are averaged over about 0.1 eV, so beside a steep edge they take in its tail.", "The rest of the states lies in shells that aren't named, such as most elements' outer s, or in no orbital, as between the atoms. Most metals' empty p shells aren't projected on, so their neighbours' counts and shares take in part of that weight.", "These states are calculated without spin–orbit coupling, which would split Ta 5d.", "The remaining notes are on the crystal's structure and ground state.", "r²SCAN can give a metal moments that are too large, or that the real one lacks, and can choose the wrong order."], "caution": "The crystal's structure or ground state is in some doubt; see the notes after the results.", "structure": {"cell": {"a": 6.881}, "sites": [["Ti", "4a", 0, 0, 0], ["Ta", "4c", 0.25, 0.25, 0.25], ["Mn", "16e", 0.6254, 0.6254, 0.6254]], "relaxed_in": "r²SCAN", "starting_structure": "a calculated one from the Alexandria database"}, "values": {"filled_shells": {"Ti 3d": {"electrons_per_atom": 2.9, "centre_eV": -1.82, "lower_mark_eV": -4.1, "upper_mark_eV": -0.3}, "Ta 5d": {"electrons_per_atom": 4.1, "centre_eV": -2.23, "lower_mark_eV": -4.2, "upper_mark_eV": -0.7}, "Mn 3d": {"electrons_per_atom": 5.8, "centre_eV": -2.31, "lower_mark_eV": -4.1, "upper_mark_eV": -0.7}}, "states_at_the_fermi_level_per_eV_per_atom": 0.88, "mean_states_per_eV_per_atom_in_ranges_from_the_fermi_level": {"−1.5 to 0 eV": 1.16, "−0.3 to 0 eV": 0.81, "0 to 0.3 eV": 0.87, "0 to 1.5 eV": 1.09}, "shares_at_the_fermi_level_percent": {"Mn 3d": 57, "Ti 3d": 20, "Ta 5d": 10, "the rest": 13}, "states_at_the_fermi_level_per_eV_per_atom_of_its_element": {"Ti 3d": 1.06, "Ta 5d": 0.54, "Mn 3d": 0.75}}, "ground_state": {"method": "r²SCAN", "program": "our DFT code", "energy_above_hull_meV_per_atom": 46, "magnetic_order": "antiferromagnetic"}, "notes_on_the_results": {"notes": ["Within 1.5 eV of the Fermi level the density of states, per eV and atom and averaged over about 0.1 eV, is highest (1.72) at −1.40 eV. Within 1.5 eV of the Fermi level it is lowest (0.69) at −0.50 eV.", "The remaining notes are on the crystal's structure and ground state.", "In its magnetic order, a distortion strains the crystal by up to 1.0% and shifts atoms by up to 0.03 Å, which is averaged out in the structure that is given."]}, "run_times": {"this_property": ["Our DFT code, r²SCAN single point with density of states (12 atoms, 245 k-points, 1,960-point k-mesh for the density of states, spin-polarised): 59 s on 16 vCPUs (AMD EPYC)."]}}